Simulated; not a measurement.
{"film": "Rh", "face": "Rh(111)", "precursor": "Rh(acac)(CO)2", "co_reactants": ["CH3OH"], "abbreviations": {"Hacac": "acetylacetone (enol), C5H8O2", "acac": "acetylacetonate, C5H7O2"}, "about": "A calculated cycle of thermal atomic layer deposition (ALD), in growth on one face of the film itself, so it says nothing of nucleation on another material. Its values are calculated, and use a measurement only where they say so. The precursor and the process may never have been tried, and volatility wasn't calculated. * marks an adsorbed species, (g) a gas and (s) a solid. Formulas show which atoms are joined, and no multiple bonds.", "caveat": "In rev-vdW-DF2's tests of this slab with Cl, CO and an adatom, a finer k-mesh than the energies' moved an energy of adsorption by up to 0.01 eV (0.6%), a wider cell (where the site was the same) by 0.04 eV (2.1%), and more held layers by 0.06 eV (3.0%), where the percentages are of those energies' mean size. The clean slab has no moment in rev-vdW-DF2, but r²SCAN+rVV10 has a magnetic state that is 3 meV an atom lower, which isn't used.", "series": ["Thermal ALD on Rh(111) with CH3OH, in which the metal's precursor changes", "Thermal ALD on Rh(111) from Rh(acac)(CO)2, in which the co-reactant changes", "Thermal ALD from Rh(acac)(CO)2 and CH3OH, in which the film or its face changes"], "conditions": "Rh(acac)(CO)2 at 10 Pa for 2 s, then CH3OH at 100 Pa for 10 s, each followed by 5 s in vacuum.", "method": {"slab": "The slab was cut from the crystal at rev-vdW-DF2's lattice (a = 3.811 Å), and is 6.6 Å thick, with its lowest 50% of atoms held.", "dft": "Plane-wave PAW DFT in our DFT code. Each adsorbed fragment and each step was calculated alone on a slab about 11 to 14 Å wide. Learned potentials proposed poses and paths, and rev-vdW-DF2 gave the structures and the adsorbates' harmonic vibrations. r²SCAN+rVV10, optB88-vdW and RPBE are single points on those. optB88-vdW is close kin to rev-vdW-DF2, so their agreement shows little. RPBE has no dispersion, and can leave a molecule unbound on those structures, which acts as a false barrier to its landing, so its kinetics means little for bulky precursors.", "network": "The steps were listed by rule: the loss of each ligand, the scissions of small fragments, chosen transfers of H and of ligands, and the ways to volatile products. A step outside that list may be faster. A metal complex or silane that any of our cycles doses is taken only in the pose in which it lands, even where a step makes it on the face. Some have a form that is lower by 0.2 to about 2 eV, so such a step can be far too slow. A larger ligand breaks down only by the one or two routes that a rough search with the learned potential PET-MAD found easiest, and takes H in one order. That choice matters: for one Ru precursor, adding other cycles' carbon fragments cut the growth 7 to 600 times, and the precursor's own deposition thousands of times.", "rates": "Harmonic transition-state theory, on the adsorbates' own modes less a saddle's lowest, with those under 50 cm⁻¹ raised to that, and ideal gases with their full entropy. There's no tunnelling, and equivalent paths count once. Diffusion and a molecule's landing in its adsorbed state are assumed to have no barrier. An atom joins or leaves a solid, with no barrier, as a bare adatom. On a flat face a lone one usually lies well above the solid, so the last ligand may leave more easily at a real step or island. A metal atom can also do so with one of the face's O, as at a kink, and in a further run with one halogen. Either can give etching, which may or may not be real. Where DFT's layers of a compound film's own elements, or of Al or Zn, gather into islands, atoms also pass straight between those and the solids, which can speed etching as well as growth, though a step's values are a lone adatom's. Other atoms first have to leave theirs.", "simulation": "Our own mean-field rate equations, with 15 sites a nm² and nothing fitted to measurements, ran from the clean face for up to 100 cycles. Residues can go on building up for thousands, so even a growth that isn't marked as still changing may later fall, or stop. By-products never return, one with a metal, Si or B but no C or H leaves no faster than its vapour pressure in that functional allows (where it isn't also a reactant, and the calculated solids and 100 Pa of O2 can make it up; RPBE's is often many powers of ten above the others', and can give false etching), and the face keeps its structure. In a cycle, residues stay on top and block the face, and a solid that their chemical potentials favour is only noted. The precursor was also run by itself, on the steps that all its cycles on this face share, and once more with its metal's carbides, nitrides, oxides and phosphides free to grow and one atomic layer of the film within reach. Any carbon of its own can also become graphite, with no barrier, in a third such run, and in no other. In those three its own O, and its N except on a nitride, are crowded as its other fragments are. No other solid has a surface of its own, so the model can miss the growth of an oxide that ends a real window. The cycles ended sooner only where they repeated exactly, or were very slow to integrate. Any others are marked as still changing if their deposit varied by over 5% plus 0.005 atoms a nm² in the last 30, unless they swing. A swing's mean can depend on the time steps. Bare foreign adatoms that are under 1e-20 a site name no solid, unless the face also holds islands of them, or bare carbon chains.", "crowding": "A fragment's binding weakens as in DFT's layers of it, or of one with the same two or more atoms other than H, and steeply beyond the densest, which a small cell can make too sharp for a large ligand. Any other, and NH3, is raised by the layer's spreading pressure times its van der Waals footprint, and if it's volatile by at most its binding. Any attraction in DFT's layers is left out, unless single atoms gather into islands. A gas with a calculated vapour pressure counts as volatile above 1e-4 Pa, a sharp switch that can itself start or stop the growth. Only this cycle's own layers lend their curves, so another cycle on this face may crowd the same fragment differently. A molecule that may lie on top of the layer takes almost no room, so one that evaporates slowly can pile up past a layer. A metal complex's saddle is raised as its reactants are, and any other by the mean of its two sides. There are no hydrogen bonds between unlike species, so NH3 and H2O are hindered too much. In 5678 of our rev-vdW-DF2 calculations of a fragment or a saddle in a layer of another, made after this rule was chosen, the mean rise was 0.52 eV, and 0.80 eV by this rule, whose mean error was 0.50 eV (77% of the rises' mean size). 40% of those layers were of O, CO, Cl or F, and 75% on pure metals. A full layer can jam, since a step's products need their whole size in it, which can give a false lack of growth. Growth can be very sensitive to those sizes: making one residue 7% smaller cut one cycle's a hundredfold, and giving fragments that differ only in H their own sizes, in place of one, moved some onsets by over 200 K, in several functionals alike. The model also assumes that H crowds only H, that bare metal atoms crowd only each other, that a co-reactant's own O, N, halogen, Si, B, Al or Zn species crowd only each other (but for O beside a halide or oxide precursor), and that all the rest crowd each other. In DFT's layers those groups do crowd each other. The assumption stands in for a real layer's defects and for reactions on top of it, so the groups' amounts can add up to more than a real face holds. One further run has a single group. Where a layer was calculated in two cells, and its lone fragment binds more strongly in the wider one than in the narrower, that gain is left out, as is any smaller repulsion."}, "checks_against_measurements": ["This model missed our pass mark against published processes (70% of each outcome right, and temperatures within 50 K, better than guessing their median and 75% in order). So did an earlier version, whose cases guided its changes. It ran at its own doses, on flat faces, and is fitted to no case, but wasn't built blind to any. Growth counted, self-limited or not, at any temperature that the paper tried, unless one foreign solid stayed favoured. The figures are rev-vdW-DF2's. Its new cases are too few for a pass. Of 6 processes that grew the metal, it grew it in 3, but all of those are just old cases with one more dose. In 6 that grew an oxide or a nitride, it grew no metal, but nothing else either. For 7 precursors, its temperatures of decomposition were a mean 219 K from the published ones (42% of the absolute temperature; +162 K with its sign), or 120 K (23%; +40 K) if their carbon can become graphite, against 85 K for guessing their median. Many of the published ones are only upper bounds, and one is disputed. On the old cases, which are no test of the changes, it grew the metal in 19 of the 24 that did (RPBE in 4, and rev-vdW-DF2 in 2 if every adsorbate crowds every other), and wrongly in 3 of the 11 that didn't. It was off by 78 K (16%; +58 K) in 18 lowest reported temperatures of growth, against 47 K for guessing, and by 267 K (50%; +255 K) in 8 of decomposition, or 126 K (24%; +37 K) with graphite, against 86 K. Temperatures outside 50 to 650 °C count as those ends, and without graphite 9 of the 15 precursors didn't decompose below 650 °C. Most of the processes that grew the metal burn the ligands of Ru, Rh or Ir, and none confirms the model's growth from a chloride, or of a silicide or an aluminide.", "Against the tabulated enthalpies of 26 whole reactions of 12 precursors (halides, carbonyls and RuO₄), for each molecule of precursor, the mean absolute error was 1.57 eV (47% of the mean size) in rev-vdW-DF2, 1.59 (47%) in r²SCAN+rVV10, 1.94 (57%) in optB88-vdW and 1.76 (52%) in RPBE. Every one was too far uphill in every method, so the methods' spread doesn't show this error. VASP repeated three of them in all but RPBE, and was a further 0.05 to 0.36 eV uphill (2% to 13% of the error). In rev-vdW-DF2, 93 differences between them of over 0.3 eV (5.1 on average) were 15% off, and 95% had the right sign. So rev-vdW-DF2 missed our pass mark (0.5 eV and 15%). For 3 that burn two precursors' ligands, the mean absolute error was 5.53 eV (8.9% of the mean size) in rev-vdW-DF2, 4.46 (7.1%) in r²SCAN+rVV10, 5.67 (9.1%) in optB88-vdW and 4.88 (7.8%) in RPBE. So rev-vdW-DF2 missed our pass mark (the same).", "Against 15 barriers of small molecules on Ru, Rh, Ir and NiAl, derived from measurements (three are those of functionals that match molecular beams, one of them RPBE), the mean absolute error was 0.41 eV (46% of the mean size) in rev-vdW-DF2, 0.50 (55%) in r²SCAN+rVV10, 0.35 (39%) in optB88-vdW and 0.16 (18%) in RPBE. On average rev-vdW-DF2 put the 7 from the gas 0.56 eV (77%) too low, the 5 splittings on the surface 0.29 eV (31%) too low and the 3 recombinations 0.28 eV (22%) too high. In rev-vdW-DF2, 29 differences between them of over 0.2 eV (0.87 on average) were 58% off, and 86% had the right sign. So rev-vdW-DF2 missed our pass mark (0.2 eV and 25%, with differences under 50% off and 85% right in sign). RPBE met it. Trends between faces are barely tested. No measured case had a halogen, a precursor or a large ligand, or was on Mo or a silicide.", "Against 9 binding energies of H, O and small molecules on Ru, Rh and Ir, derived from measurements, the mean absolute error was 0.33 eV (29% of the mean size) in rev-vdW-DF2, 0.49 (43%) in r²SCAN+rVV10, 0.33 (29%) in optB88-vdW and 0.29 (25%) in RPBE. In rev-vdW-DF2, all of them were too strong. RPBE's error is mostly that of NH₃ and two alkanes, which it binds too weakly or not at all. In rev-vdW-DF2, 7 differences between them of over 0.2 eV (0.61 on average) were 25% off, and 100% had the right sign. So rev-vdW-DF2 missed our pass mark (0.2 eV and 25%, with differences under 50% off and 85% right in sign). Trends between faces are barely tested. No measured case had a halogen, a precursor or a large ligand, or was on Mo or a compound."], "this_network": {"fragments": 54, "steps": {"with a saddle": 82}, "layers": 11}, "how_steps_are_given": "Each functional's list is the reaction energy and the barrier (electronic, in eV), and log10 of the rate constant per second at 200, 300 and 400 °C. All are for the bare face, and count from reactants that lie apart, so crowding changes them. A rate is the constant times each reactant's coverage, and a landing's is for one site at its dose's pressure. The bonds and the prefactor are rev-vdW-DF2's, and the prefactor goes with the electronic barrier at 300 °C. The lists of fastest steps rank only scissions, chosen transfers and desorption, and not additions or most other reverse steps, which may be faster.", "cycle": {"simulation": "rev-vdW-DF2's at 250 °C", "outcome": "unlimited growth, with solid C favoured", "its last cycle's balance for each Rh atom, to two figures, without traces but with side reactions, which an endless supply of gas can make huge": "Rh(acac)(CO)2(g) → Rh(s) + 0.41 CH2CO(g) + 1.3 C2H2(g) + 3.6 CO(g) + 1.8 H2(g)", "route": "One closed route along that cycle's net flows, for one unit of Rh. Others run beside it, so its net reaction needn't be the balance. On balance this route takes up no CH3OH.", "net": {"reaction": "Rh(acac)(CO)2(g) → Rh(s) + 3/2 C2H2(g) + 4 CO(g) + 2 H2(g)", "electronic energy, and free energy at 200, 300 and 400 °C with each gas at 1 bar, in eV": {"rev-vdW-DF2": [8.03, 2.73, 1.8, 0.86], "r²SCAN+rVV10": [8.67, 3.37, 2.44, 1.5], "optB88-vdW": [7.82, 2.52, 1.59, 0.65], "RPBE": [7.28, 1.98, 1.04, 0.11]}, "agreement": "The functionals agree on the sign at 300 °C, where they differ by up to 1.40 eV, or 82% of its mean size.", "by_other_methods": {"about": "Enthalpy at 298 K, partly from measurement. The gases and the solid's free atoms are in each method, in Gaussians, with rev-vdW-DF2's vibrations. The atoms condense by their elements' measured enthalpies of sublimation (CRC Handbook, 2000), and a compound forms from its elements in rev-vdW-DF2. It has no spin–orbit coupling, whose lowering of a heavy atom would put deposition further downhill. No rate or simulation uses it. Against the tabulated enthalpies of 12 reductions of gaseous halides and oxides by H₂, the mean absolute error was 0.46 eV (20% of the mean size) in ωB97M-V, 0.55 (23%) in ωB97M(2) and 0.35 (15%) in CCSD(T). So ωB97M-V missed our pass mark (0.5 eV and 15%). On the 26 reactions by which the slabs' methods were checked, the mean absolute error was 0.72 eV (21% of the mean size) in ωB97M-V, 0.85 (25%) in ωB97M(2) and 0.32 (9.4%) in CCSD(T). On the 3 that burn ligands, the mean absolute error was 1.68 eV (2.7% of the mean size) in ωB97M-V, 1.68 (2.7%) in ωB97M(2) and 0.32 (2.1%) in CCSD(T) (on the 1 that gave a value). No scored case had Rh or Ir.", "enthalpy_at_25_°C_eV": {"CCSD(T)": 5.59, "ωB97M-V": 5.53, "ωB97M(2)": 6.01}}}, "doses": [{"dose": "Rh(acac)(CO)2", "sum": "Rh(acac)(CO)2(g) → Rh(s) + 3/2 C2H2(g) + 4 CO(g) + 2 H2(g)", "steps": [{"step": "Rh(acac)(CO)2(g) → Rh(acac)(CO)2*", "rev-vdW-DF2": [-3.27, 0.0, 3.7, 3.7, 3.6], "r²SCAN+rVV10": [-3.95, 0.0, 3.7, 3.7, 3.6], "optB88-vdW": [-3.27, 0.0, 3.7, 3.7, 3.6], "RPBE": [-0.67, 0.0, 3.7, 3.1, 2.4]}, {"step": "Rh(acac)(CO)2* → Rh(CH3C(O)CHC(CH2)O)(CO)2* + H*", "rev-vdW-DF2": [-0.44, 0.35, 10.5, 10.9, 11.2], "r²SCAN+rVV10": [-0.55, 0.33, 10.7, 11.1, 11.4], "optB88-vdW": [-0.37, 0.43, 9.6, 10.2, 10.6], "RPBE": [-0.31, 0.42, 9.7, 10.3, 10.7], "bonds_at_the_saddle": "C–H 1.41 Å", "log10_prefactor": 14.0}, {"step": "Rh(CH3C(O)CHC(CH2)O)(CO)2* → Rh(CO)2* + CH3C(O)CHC(CH2)O*", "note": "Its top is the highest of several saddles.", "rev-vdW-DF2": [0.36, 1.0, 3.4, 5.2, 6.5], "r²SCAN+rVV10": [0.27, 1.09, 2.4, 4.4, 5.8], "optB88-vdW": [0.47, 1.01, 3.3, 5.2, 6.5], "RPBE": [0.46, 0.9, 4.5, 6.1, 7.3], "bonds_at_the_saddle": "Rh–O 2.11 Å", "log10_prefactor": 14.0}, {"step": "CH3C(O)CHC(CH2)O* → CH2C(O)CHC(CH2)O* + H*", "rev-vdW-DF2": [-0.4, 0.26, 10.7, 10.9, 11.1], "r²SCAN+rVV10": [-0.52, 0.2, 11.3, 11.4, 11.6], "optB88-vdW": [-0.29, 0.39, 9.3, 9.8, 10.2], "RPBE": [-0.12, 0.52, 7.9, 8.7, 9.2], "bonds_at_the_saddle": "C–H 1.44 Å", "log10_prefactor": 13.2}, {"step": "CH2C(O)CHC(CH2)O* → CH2C(O)CHC(CH)O* + H*", "rev-vdW-DF2": [0.54, 1.13, 3.2, 5.1, 6.4], "r²SCAN+rVV10": [0.63, 1.24, 2.0, 4.1, 5.5], "optB88-vdW": [0.62, 1.2, 2.4, 4.4, 5.8], "RPBE": [0.38, 0.99, 4.7, 6.3, 7.4], "bonds_at_the_saddle": "C–H 1.58 Å", "log10_prefactor": 15.0}, {"step": "CH2C(O)CHC(CH)O* → CH2C(O)CHCO* + CH*", "rev-vdW-DF2": [-0.68, 0.52, 7.8, 8.7, 9.4], "r²SCAN+rVV10": [-0.86, 0.52, 7.8, 8.7, 9.4], "optB88-vdW": [-0.59, 0.6, 7.0, 8.1, 8.8], "RPBE": [-0.45, 0.65, 6.4, 7.6, 8.4], "bonds_at_the_saddle": "C–C 1.82 Å", "log10_prefactor": 13.3}, {"step": "CH2C(O)CHCO* → CH2C(CH)O* + CO*", "rev-vdW-DF2": [-0.26, 0.82, 5.4, 6.9, 7.9], "r²SCAN+rVV10": [-0.28, 0.91, 4.4, 6.1, 7.3], "optB88-vdW": [-0.23, 0.81, 5.5, 7.0, 8.0], "RPBE": [-0.44, 0.6, 7.7, 8.8, 9.6], "bonds_at_the_saddle": "C–C 1.83 Å", "log10_prefactor": 14.1}, {"step": "CH2C(CH)O* → CH2C(C)O* + H*", "rev-vdW-DF2": [-0.1, 0.45, 10.3, 10.9, 11.4], "r²SCAN+rVV10": [-0.17, 0.56, 9.1, 10.0, 10.6], "optB88-vdW": [-0.02, 0.47, 10.1, 10.8, 11.3], "RPBE": [-0.04, 0.23, 12.6, 12.9, 13.1], "bonds_at_the_saddle": "C–H 1.55 Å", "log10_prefactor": 14.9}, {"step": "Rh(CO)2* → Rh(CO)* + CO*", "rev-vdW-DF2": [0.16, 0.29, 10.0, 10.6, 11.0], "r²SCAN+rVV10": [0.25, 0.35, 9.4, 10.1, 10.5], "optB88-vdW": [0.13, 0.24, 10.6, 11.0, 11.4], "RPBE": [0.0, 0.12, 11.8, 12.0, 12.2], "bonds_at_the_saddle": "Rh–O 3.14 Å", "log10_prefactor": 13.1}, {"step": "CH2C(C)O* → CH2CO* + C*", "rev-vdW-DF2": [-0.29, 0.55, 8.4, 9.3, 10.0], "r²SCAN+rVV10": [-0.39, 0.65, 7.3, 8.5, 9.3], "optB88-vdW": [-0.27, 0.54, 8.5, 9.4, 10.1], "RPBE": [-0.27, 0.39, 10.1, 10.8, 11.2], "bonds_at_the_saddle": "C–C 1.99 Å", "log10_prefactor": 14.2}, {"step": "CH2CO* → CHCO* + H*", "rev-vdW-DF2": [-0.17, 0.5, 9.6, 10.3, 10.8], "r²SCAN+rVV10": [-0.14, 0.56, 8.9, 9.7, 10.3], "optB88-vdW": [-0.12, 0.55, 9.0, 9.8, 10.4], "RPBE": [-0.26, 0.4, 10.6, 11.2, 11.6], "bonds_at_the_saddle": "C–H 1.54 Å", "log10_prefactor": 14.7}, {"step": "CHCO* → CO* + CH*", "rev-vdW-DF2": [-1.19, 0.24, 11.0, 11.4, 11.7], "r²SCAN+rVV10": [-1.33, 0.2, 11.4, 11.8, 12.0], "optB88-vdW": [-1.13, 0.32, 10.1, 10.7, 11.0], "RPBE": [-1.11, 0.31, 10.2, 10.8, 11.1], "bonds_at_the_saddle": "C–C 1.59 Å", "log10_prefactor": 13.5}, {"step": "Rh(CO)* → Rh* + CO*", "rev-vdW-DF2": [0.14, 0.35, 9.2, 9.9, 10.3], "r²SCAN+rVV10": [0.17, 0.31, 9.6, 10.2, 10.6], "optB88-vdW": [0.18, 0.34, 9.3, 9.9, 10.4], "RPBE": [0.25, 0.42, 8.5, 9.3, 9.8], "bonds_at_the_saddle": "Rh–C 2.54 Å", "log10_prefactor": 12.9}, {"step": "CO* → CO(g)", "times": "4", "rev-vdW-DF2": [2.1, 2.1, -5.7, -1.9, 0.7], "r²SCAN+rVV10": [2.3, 2.3, -7.8, -3.7, -0.8], "optB88-vdW": [2.0, 2.0, -4.6, -1.0, 1.5], "RPBE": [1.58, 1.58, -0.2, 2.7, 4.6], "log10_prefactor": 16.6}, {"step": "C* + H* → CH*", "rev-vdW-DF2": [-0.28, 0.74, 5.5, 6.9, 7.8], "r²SCAN+rVV10": [-0.17, 0.82, 4.7, 6.2, 7.3], "optB88-vdW": [-0.35, 0.74, 5.5, 6.9, 7.9], "RPBE": [-0.37, 0.73, 5.6, 7.0, 8.0], "bonds_at_the_saddle": "C–H 1.61 Å", "log10_prefactor": 13.4}, {"step": "2 CH* → C2H2*", "times": "3/2", "rev-vdW-DF2": [0.46, 1.14, 0.6, 2.8, 4.3], "r²SCAN+rVV10": [0.57, 1.21, -0.1, 2.1, 3.7], "optB88-vdW": [0.4, 1.13, 0.7, 2.9, 4.4], "RPBE": [0.4, 1.13, 0.8, 2.9, 4.4], "bonds_at_the_saddle": "C–C 2.31 Å", "log10_prefactor": 12.8}, {"step": "C2H2* → C2H2(g)", "times": "3/2", "rev-vdW-DF2": [2.86, 2.86, -13.0, -7.8, -4.2], "r²SCAN+rVV10": [3.15, 3.15, -16.1, -10.4, -6.4], "optB88-vdW": [2.71, 2.71, -11.5, -6.6, -3.1], "RPBE": [2.1, 2.1, -5.0, -1.2, 1.5], "log10_prefactor": 17.3}, {"step": "2 H* → H2*, with no saddle by assumption", "times": "2", "note": "Many starts of H2* fell apart as they relaxed on the learned potential PET-MAD, so the simulation lets it split and rejoin with no saddle, beside any path that has one. DFT didn't test that.", "reaction_energy_eV": {"rev-vdW-DF2": 0.57, "r²SCAN+rVV10": 0.62, "optB88-vdW": 0.53, "RPBE": 0.53}}, {"step": "H2* → H2(g)", "times": "2", "rev-vdW-DF2": [0.47, 0.47, 9.4, 10.2, 10.7], "r²SCAN+rVV10": [0.65, 0.65, 7.4, 8.6, 9.3], "optB88-vdW": [0.39, 0.39, 10.3, 10.9, 11.3], "RPBE": [0.22, 0.22, 12.0, 12.3, 12.6], "log10_prefactor": 14.3}, {"step": "Rh* → Rh(s)", "reaction_energy_eV": {"rev-vdW-DF2": -1.55, "r²SCAN+rVV10": -1.62, "optB88-vdW": -1.47, "RPBE": -1.36}}]}]}, "competing_reactions": {"fastest_steps_of_each_reactant_and_ligand": {"Rh(acac)(CO)2*": [{"step": "Rh(acac)(CO)2* → Rh(acac)(CO)* + CO*", "rev-vdW-DF2": [-0.12, 0.24, 10.6, 11.0, 11.3], "r²SCAN+rVV10": [-0.1, 0.23, 10.6, 11.1, 11.4], "optB88-vdW": [-0.08, 0.25, 10.5, 10.9, 11.3], "RPBE": [-0.17, 0.24, 10.6, 11.0, 11.3], "bonds_at_the_saddle": "Rh–C 2.66 Å", "log10_prefactor": 13.1}, {"step": "Rh(acac)(CO)2* → Rh(CH3C(O)CHC(CH2)O)(CO)2* + H*", "values": "as above"}, {"step": "Rh(acac)(CO)2* → Rh(CO)2* + acac*", "note": "Its top is the highest of several saddles.", "rev-vdW-DF2": [0.21, 0.96, 3.4, 5.1, 6.4], "r²SCAN+rVV10": [0.13, 0.95, 3.4, 5.2, 6.4], "optB88-vdW": [0.35, 0.98, 3.1, 4.9, 6.2], "RPBE": [0.41, 0.9, 4.0, 5.6, 6.8], "bonds_at_the_saddle": "Rh–O 2.63 Å", "log10_prefactor": 13.6}, {"step": "Rh(acac)(CO)2* → Rh(acac)(CO)2(g)", "rev-vdW-DF2": [3.27, 3.27, -15.3, -9.2, -5.0], "r²SCAN+rVV10": [3.95, 3.95, -22.5, -15.2, -10.1], "optB88-vdW": [3.27, 3.27, -15.3, -9.3, -5.0], "RPBE": [0.67, 0.67, 12.4, 13.1, 13.1], "log10_prefactor": 19.5}], "CH3OH*": [{"step": "CH3OH* → CH3OH(g)", "rev-vdW-DF2": [0.66, 0.66, 9.6, 10.7, 11.4], "r²SCAN+rVV10": [0.82, 0.82, 7.9, 9.2, 10.1], "optB88-vdW": [0.7, 0.7, 9.2, 10.3, 11.1], "RPBE": [0.03, 0.03, 13.0, 13.1, 13.1], "log10_prefactor": 16.5}, {"step": "acac* + CH3OH* → Hacac* + CH3O*", "rev-vdW-DF2": [-0.09, 0.21, 9.6, 9.9, 10.1], "r²SCAN+rVV10": [-0.12, 0.2, 9.8, 10.0, 10.2], "optB88-vdW": [-0.05, 0.22, 9.6, 9.8, 10.0], "RPBE": [0.11, 0.47, 6.9, 7.6, 8.1], "bonds_at_the_saddle": "O–H 1.90 Å, O–H 1.01 Å", "log10_prefactor": 11.8}, {"step": "CH3OH* → CH2OH* + H*", "rev-vdW-DF2": [-0.13, 0.68, 6.4, 7.4, 8.1], "r²SCAN+rVV10": [-0.22, 0.65, 6.8, 7.7, 8.4], "optB88-vdW": [-0.04, 0.79, 5.2, 6.4, 7.3], "RPBE": [0.12, 0.89, 4.1, 5.5, 6.5], "bonds_at_the_saddle": "C–H 1.47 Å", "log10_prefactor": 13.4}], "acac*": [{"step": "acac* → CH3C(O)CHC(CH2)O* + H*", "rev-vdW-DF2": [-0.29, 0.39, 10.5, 11.1, 11.4], "r²SCAN+rVV10": [-0.41, 0.32, 11.2, 11.6, 11.9], "optB88-vdW": [-0.25, 0.46, 9.8, 10.4, 10.9], "RPBE": [-0.26, 0.43, 10.1, 10.7, 11.2], "bonds_at_the_saddle": "C–H 1.42 Å", "log10_prefactor": 14.5}, {"step": "acac* + CH3OH* → Hacac* + CH3O*", "values": "as above"}], "CO*": [{"step": "CO* → CO(g)", "values": "as above"}, {"step": "CO* → C* + O*", "rev-vdW-DF2": [0.96, 2.8, -16.9, -11.8, -8.2], "r²SCAN+rVV10": [0.79, 2.83, -17.2, -12.1, -8.4], "optB88-vdW": [1.0, 2.84, -17.4, -12.2, -8.5], "RPBE": [1.24, 3.04, -19.5, -13.9, -10.0], "bonds_at_the_saddle": "C–O 1.86 Å", "log10_prefactor": 12.8}]}, "the_precursor_alone": {"about": "One dose and purge of the precursor on the clean face at 400 °C, in rev-vdW-DF2's simulation.", "gases_given_off_less_taken_up_per_nm2": {"CO(g)": 180, "H2(g)": 93, "C2H2(g)": 57, "Rh(acac)(CO)2(g)": -51, "CH2CO(g)": 30}, "left_on_each_nm2": {"C2*": 4.8, "C*": 1.1, "CHC*": 0.07}, "one_of_its_routes": "Rh(acac)(CO)2(g) → Rh(s) + CH2CO(g) + C2H2(g) + 3 CO(g) + 3/2 H2(g)", "steps": [{"step": "Rh(acac)(CO)2(g) → Rh(acac)(CO)2*", "values": "as above"}, {"step": "Rh(acac)(CO)2* → Rh(CH3C(O)CHC(CH2)O)(CO)2* + H*", "values": "as above"}, {"step": "Rh(CH3C(O)CHC(CH2)O)(CO)2* → Rh(CO)2* + CH3C(O)CHC(CH2)O*", "values": "as above"}, {"step": "CH3C(O)CHC(CH2)O* → CH2C(O)CHC(CH2)O* + H*", "values": "as above"}, {"step": "CH2C(O)CHC(CH2)O* → CH2C(O)CHC(CH)O* + H*", "values": "as above"}, {"step": "CH2C(O)CHC(CH)O* → CH2C(O)CHCO* + CH*", "values": "as above"}, {"step": "CH2C(O)CHCO* → CH2C(CH)O* + CO*", "values": "as above"}, {"step": "CH2C(CH)O* → CH2C(C)O* + H*", "values": "as above"}, {"step": "Rh(CO)2* → Rh(CO)* + CO*", "values": "as above"}, {"step": "CH2C(C)O* → CH2CO* + C*", "values": "as above"}, {"step": "CH2CO* → CH2CO(g)", "rev-vdW-DF2": [1.78, 1.78, -0.5, 2.7, 4.9], "r²SCAN+rVV10": [2.08, 2.08, -3.7, 0.0, 2.6], "optB88-vdW": [1.71, 1.71, 0.2, 3.3, 5.4], "RPBE": [0.81, 0.81, 9.8, 11.2, 12.1], "log10_prefactor": 18.3}, {"step": "Rh(CO)* → Rh* + CO*", "values": "as above"}, {"step": "CO* → CO(g)", "times": "3", "values": "as above"}, {"step": "C* + H* → CH*", "values": "as above"}, {"step": "2 CH* → C2H2*", "values": "as above"}, {"step": "C2H2* → C2H2(g)", "values": "as above"}, {"step": "2 H* → H2*", "times": "3/2", "rev-vdW-DF2": [0.57, 0.59, 7.6, 8.9, 9.8], "r²SCAN+rVV10": [0.62, 0.63, 7.1, 8.5, 9.4], "optB88-vdW": [0.53, 0.57, 8.1, 9.3, 10.1], "RPBE": [0.53, 0.55, 8.1, 9.3, 10.1], "bonds_at_the_saddle": "H–H 1.17 Å", "log10_prefactor": 14.1}, {"step": "H2* → H2(g)", "times": "3/2", "values": "as above"}, {"step": "Rh* → Rh(s)", "values": "as above"}]}, "by_thermodynamics": {"about": "Each reactant's most favourable overall reaction by itself or with the film, whatever its rate, among the calculated solids and this network's gases, by rev-vdW-DF2's free energy at 300 °C.", "Rh(acac)(CO)2": {"reaction": "Rh(acac)(CO)2(g) → Rh(s) + 13/4 C(s) + 2 CO2(g) + 7/4 CH4(g)", "electronic energy, and free energy at 200, 300 and 400 °C with each gas at 1 bar, in eV": {"rev-vdW-DF2": [-2.56, -4.16, -4.47, -4.76], "r²SCAN+rVV10": [-2.56, -4.16, -4.46, -4.75], "optB88-vdW": [-2.48, -4.07, -4.38, -4.67], "RPBE": [-2.2, -3.8, -4.1, -4.4]}, "agreement": "The functionals agree on the sign at 300 °C, where they differ by up to 0.37 eV, or 9% of its mean size."}, "CH3OH": {"reaction": "CH3OH(g) → 1/4 CO2(g) + 3/4 CH4(g) + 1/2 H2O(g)", "electronic energy, and free energy at 200, 300 and 400 °C with each gas at 1 bar, in eV": {"rev-vdW-DF2": [-0.68, -0.99, -1.04, -1.09], "r²SCAN+rVV10": [-0.7, -1.01, -1.06, -1.11], "optB88-vdW": [-0.68, -0.99, -1.04, -1.1], "RPBE": [-0.78, -1.09, -1.15, -1.2]}, "agreement": "The functionals agree on the sign at 300 °C, where they differ by up to 0.11 eV, or 10% of its mean size."}}, "decomposition_in_the_gas": {"method": "Single points in Gaussian bases in our DFT code, on PBE0-D3(BJ) structures, for the single steps that a search with the learned potential OrbMol-v2 found likeliest. Saddles have transition-state theory's rates, and bonds that break without one a ceiling, from rejoining at every collision. The rates are for 10 Pa of the vapour in 100 Pa of N2, and are forward ones alone, so less is lost where the products rejoin. Surfaces, chains and routes of several steps aren't counted, and can be far faster. Against 5 measured rates of silanes' and aluminium alkyls' eliminations at high pressure, the rates were off by a mean factor of 18.1 in ωB97M-V, 19.8 in PBE0-D3(BJ) and 86.0 in r²SCAN-D4. As free-energy barriers, in ωB97M-V, 8 differences between them of over 0.2 eV (0.68 on average) were 29% off, and 100% had the right sign. So ωB97M-V missed our pass mark (tenfold, with differences under 50% off and 85% right in sign). No transition metal's rate was checked, nor the slowing at low pressure. These rates aren't in the simulation.", "Rh(acac)(CO)2": {"no_result": "It isn't given here."}, "CH3OH": {"fastest_at_400_°C": "CH3OH → CH3 + OH", "log10 of a ceiling on the calculated channels' forward rate per second at 200, 300 and 400 °C": {"ωB97M-V": [-27.2, -20.1, -15.0], "PBE0-D3(BJ)": [-26.3, -19.3, -14.4], "r²SCAN-D4": [-24.5, -17.9, -13.2], "ωB97M(2)": [-27.5, -20.3, -15.2], "CCSD(T)": [-26.8, -19.7, -14.8]}}}}, "simulated_growth": {"about": "Simulated every 25 °C. Growth is the metal's atoms a nm² in the last cycle, and counts from 0.15. It's unlimited, as in chemical vapour deposition, if it's over 30 or if a dose of the precursor by itself still deposits over a quarter as much after 200 to 1,900 s of it, on the shared steps, which lack any traps or routes that this cycle's add. That deposit may then still be changing, by tenfold or more. What one reactant deposits otherwise is named at about that share, and etching is a net loss of the metal. Such rates assume an endless supply of gas. Self-limited growth needn't be saturated, since the cycle may clear the residues that stop a reactant by itself. A window is where growth is self-limited, the metal's share of the deposit is within 9 at.% of the film's, the precursor doesn't go on depositing with its residues, and no foreign solid is named. One is named only if it's favoured at the end of every dose (in unlimited growth, of the precursor's), among the elements and the incomplete set of compounds, nearly all binary, that were calculated. The face also has to hold over one atom a nm² of each of its foreign elements, even if only in whole ligands, so a solid may be favoured within a window too. Of several, the one that gains most for each of its atoms is named, though another may be more stable. All four functionals put every checked deposition from a halide, a carbonyl or RuO4 too far uphill, by about half of its enthalpy's mean size, so a lack of growth, or etching, may be false even where they agree.", "doubt": "The precursor's carbon has no sink in the model's main runs, so any that stays shuts the face, and limits the growth by assumption. A lack of deposition by the precursor alone, or a window's upper end, is therefore no sign that it's stable. In the other limit, if its carbon can also become graphite with no barrier, which may be too easy, the precursor alone first goes on depositing at 150 °C in rev-vdW-DF2. Only bare C atoms and chains become graphite, so any other fragments can jam the face, and delay that by over 100 K. Near or below the simulated amounts of CHC*, DFT's layers rebuild the face or react, so their saturation is unsure, and a real face may go on reacting.", "rev-vdW-DF2": {"outcomes": {"50 to 225 °C": "no growth of Rh, with solid C favoured", "250 to 650 °C": "unlimited growth, with solid C favoured"}, "°C": [100, 150, 200, 250, 300, 350, 400], "Rh in a cycle": [0.011, 0, 0.033, 0.3, 1.6, 11, 47], "Rh from the precursor alone, with no sink for its carbon": [0.0079, 0, 0.009, 0.26, 1.7, 11, 47], "Rh from the precursor alone, if its residues can form solids, and its carbon graphite, with no barrier": [0.013, 1.1, 26, 460, 4900, 30000, 100000], "C left in broken ligands by its first dose": [5.2, 6.8, 14, 12, 11, 11, 11], "at_225_°C_where_the_cycles_give_no_growth": {"left_on_each_nm2": {"CHC*": 4.4, "CH*": 1.1, "C2*": 0.86, "CH3C*": 0.23}, "most_limiting_step": "C2H2* → C2H2(g), in the dose and purge of CH3OH. Its barrier on the bare face is 2.86 eV. Made ten times faster both ways, it raises the growth a few cycles later from 0.13 to 0.58, the most of 16 tried that pile up no residue. Over the last 20 of 200 more cycles the mean growth is 0.58 with that haste, and 0.13 without."}}, "r²SCAN+rVV10": {"outcomes": {"50 to 250 °C": "no growth of Rh, with solid C favoured", "275 to 650 °C": "unlimited growth, with solid C favoured"}, "°C": [100, 150, 200, 250, 300, 350, 400], "Rh in a cycle": [0, 0, 0, 0.081, 0.43, 2.4, 14], "Rh from the precursor alone, with no sink for its carbon": [0, 0.029, 0, 0.042, 0.4, 2.4, 14], "Rh from the precursor alone, if its residues can form solids, and its carbon graphite, with no barrier": [0.0082, 0.077, 3.3, 69, 860, 7000, 40000], "C left in broken ligands by its first dose": [8.6, 6.2, 9.4, 14, 12, 12, 12], "at_250_°C_where_the_cycles_give_no_growth": {"left_on_each_nm2": {"CHC*": 4.5, "C2*": 1.1, "CH*": 0.88, "CH3C*": 0.4}, "most_limiting_step": "C2H2* → C2H2(g), in the dose and purge of CH3OH. Its barrier on the bare face is 3.15 eV. Made ten times faster both ways, it raises the growth a few cycles later from 0.081 to 0.42, the most of 16 tried that pile up no residue. Over the last 20 of 200 more cycles the mean growth is 0.42 with that haste, and 0.081 without."}}, "optB88-vdW": {"outcomes": {"50 to 175 °C": "no growth of Rh, with solid C favoured", "200 to 650 °C": "unlimited growth, with solid C favoured"}, "°C": [100, 150, 200, 250, 300, 350, 400], "Rh in a cycle": [0.012, 0.0073, 0.3, 2.6, 22, 140, 510], "Rh from the precursor alone, with no sink for its carbon": [0.021, 0, 0.16, 2.5, 22, 140, 510], "Rh from the precursor alone, if its residues can form solids, and its carbon graphite, with no barrier": [0.02, 2.9, 15, 160, 2500, 26000, 120000], "still_changing_in_the_last_cycle": "100 °C", "C left in broken ligands by its first dose": [9.2, 9.7, 15, 12, 11, 10, 10], "at_175_°C_where_the_cycles_give_no_growth": {"left_on_each_nm2": {"CH3C*": 5.3, "CHC*": 1.3, "CH*": 0.6, "CH2C*": 0.23}, "most_limiting_step": "C2H2* → C2H2(g), in the dose and purge of CH3OH. Its barrier on the bare face is 2.71 eV. Made ten times faster both ways, it raises the growth a few cycles later from 0.057 to 0.18, the most of 16 tried that pile up no residue. Over the last 20 of 200 more cycles the mean growth is 0.18 with that haste, and 0.057 without."}}, "RPBE": {"outcomes": {"50 to 650 °C": "no growth of Rh, with solid C favoured"}, "°C": [100, 150, 200, 250, 300, 350, 400], "Rh in a cycle": [0, 0, 0, 0, 0, 0, 0], "Rh from the precursor alone, with no sink for its carbon": [0.0064, 0, 0, 0, 0, 0, 0], "Rh from the precursor alone, if its residues can form solids, and its carbon graphite, with no barrier": [0.021, 0.55, 3.9, 23, 150, 210, 120], "C left in broken ligands by its first dose": [1.8, 1.8, 2.5, 3.0, 2.8, 2.6, 2.5], "at_400_°C_where_the_cycles_give_no_growth": {"left_on_each_nm2": {"C*": 3.9, "C2*": 0.12}, "most_limiting_step": "The face is still slowly filling with C, of which the doses remove less than they bring."}}, "rev-vdW-DF2, if every adsorbate crowds every other": {"50 to 200 °C": "no growth of Rh, with solid C favoured", "225 to 650 °C": "unlimited growth, with solid C favoured"}}, "one_simulated_cycle": {"about": "Cycle 23 of rev-vdW-DF2's simulation at 250 °C, on each nm². Only the largest amounts are given.", "doses": [{"dose": "Rh(acac)(CO)2", "gases_given_off_less_taken_up": {"CO(g)": 1.1, "Rh(acac)(CO)2(g)": -0.3, "H2(g)": 0.28, "C2H2(g)": 0.27, "CH2CO(g)": 0.12}, "left_after_its_purge": {"CHC*": 4.0, "C2*": 1.3, "CH*": 1.0, "CH3C*": 0.11, "C*": 0.067}}, {"dose": "CH3OH", "gases_given_off_less_taken_up": {"H2(g)": 0.26, "C2H2(g)": 0.12}, "left_after_its_purge": {"CHC*": 3.6, "C2*": 1.7, "CH*": 1.0, "C*": 0.11}}]}, "simulated_window_up_to_400_°C": {"rev-vdW-DF2": "none", "r²SCAN+rVV10": "none", "optB88-vdW": "none", "RPBE": "none", "agreement": "No functional has one.", "rev-vdW-DF2, if every adsorbate crowds every other": "none"}}